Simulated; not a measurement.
{"formula": "YZn2Al", "space_group": "Cmcm", "property": "relaxed structure and formation energy", "method": {"name": "r²SCAN", "program": "dft", "known_error": "On alloys and other crystals with few anions or none in our tests, it missed measured formation enthalpies by 0.05 eV per atom and volumes by 1.5% on average. Its competing phases and elements may have used any of our builds. Put on one zero, their energies agreed within 0.13 meV per atom in nine of ten, but about one magnetic run in fifty ended in another state."}, "notes": ["A learned potential took the relaxation's first steps, and DFT finished it. No distortion of lower symmetry was looked for, except any that an order of spins or orbitals brings, so the crystal may be unstable against one.", "The hull is built from a list of measured and predicted phases of these elements, in the same method. Most of those were relaxed by a learned potential and then loosely by DFT, which in a few left the potential's cell as it was.", "In our tests the cohesive energies of 22 transition metals missed by 0.4 eV per atom on average, and a compound carries its elements' errors in proportion.", "The states at the Fermi level are averaged over about 0.1 eV.", "A label such as Zn1 counts that element's sites, in the structure's order.", "The formation energy is relative to hcp Y (ferromagnetic in r²SCAN, unlike the real metal; the moments lower that metal by about 40 meV per Y atom), hcp Zn and fcc Al."], "values": {"formation_energy_eV_per_atom": -0.403, "energy_above_hull_meV_per_atom": 59, "cohesive_energy_eV_per_atom": 3.07, "band_gap_eV": 0.0, "states_at_fermi_level_per_eV_per_atom": 0.48, "unenhanced_sommerfeld_coefficient_mJ_per_K2_per_mol_of_atoms": 1.13, "density_g_per_cm3": 5.31, "volume_Å3_per_atom": 19.3, "magnetic_order": "none", "dimensions_of_bonding": 3, "is_polar": false, "nearest_neighbours_Å": {"Zn–Zn": 2.41, "Zn–Al": 2.46, "Y–Al": 3.12}, "neighbours": {"Y": "4 Al at 3.12 Å and 10 Zn (6 at 3.22, 2 at 3.24 and 2 at 3.38 Å)", "Zn1": "2 Zn at 2.41 Å, 1 Al at 2.46 Å and 6 Y at 3.22 Å", "Zn2": "4 Al (2 at 2.53 and 2 at 2.56 Å), 4 Zn at 2.92 Å and 4 Y (2 at 3.24 and 2 at 3.38 Å) [distorted cuboctahedron]", "Al": "5 Zn (1 at 2.46, 2 at 2.53 and 2 at 2.56 Å) and 4 Y at 3.12 Å"}, "lowest_mixture_of_other_formulas": [{"formula": "YZn2Al2", "space_group": "I4/mmm", "share_of_atoms": 0.625, "formation_energy_eV_per_atom": -0.467, "structure_is_by_analogy": true}, {"formula": "YZn2", "space_group": "Imma", "share_of_atoms": 0.375, "formation_energy_eV_per_atom": -0.453, "structure_is_by_analogy": true}], "energy_above_that_mixture_meV_per_atom": 59}, "structure": {"cell": {"a": 4.03, "b": 18.091, "c": 4.235}, "sites": [["Y", "4c", 0, 0.1071, 0.25], ["Zn", "4c", 0, 0.4682, 0.25], ["Zn", "4c", 0, 0.7474, 0.25], ["Al", "4c", 0, 0.332, 0.25]], "relaxed_in": "r²SCAN", "before_relaxation": {"source": "a calculated one from the Alexandria database", "space_group": "Cmcm", "cell": {"a": 4.006, "b": 18.378, "c": 4.277}, "sites": [["Y", "4c", 0, 0.1067, 0.25], ["Zn", "4c", 0, 0.4682, 0.25], ["Zn", "4c", 0, 0.7462, 0.25], ["Al", "4c", 0, 0.3329, 0.25]]}}, "notes_on_the_results": {"notes": ["Another structure of this formula, one from Alexandria in space group Cmcm too but with its atoms arranged differently, lies 54 meV per atom below the crystal. That structure has a formation energy of −0.457 eV per atom and 18.5 Å³ per atom, and is listed with 8 atoms in its primitive cell. On its own mesh of k-points, that structure's gap is zero in r²SCAN.", "No lower state came from starting with parallel or opposed spins. The first, coarse run had moments, which died in the relaxation."]}, "run_times": {"relaxation_and_ground_state": ["The learned potential PET-MAD, first guess at the structure, which DFT may not use (8 atoms): 11 s on 4 vCPUs (AMD EPYC).", "r²SCAN single point, 9 runs (8 atoms): from 8 s (288 k-points, light settings) to 28 s (200 k-points, spin-polarised, light settings) on 4 vCPUs (Intel Xeon), summing to 2.6 min.", "r²SCAN single point, 4 runs (16 atoms, spin-polarised, light settings): from 5 s (100 k-points) to 19 s (144 k-points) on 16 vCPUs, summing to 39 s.", "r²SCAN relaxation, 2 runs (8 atoms, 240 k-points, spin-polarised): 14 s (7 steps) and 16 s (6 steps) on 16 vCPUs (Intel Xeon).", "r²SCAN single point with band energies (8 atoms, 320 k-points, bands at 254 k-points): 9 s on 16 vCPUs (Intel Xeon).", "Together these used 32 vCPU-minutes."]}}